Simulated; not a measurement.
{"formula": "Cu2MnAl", "space_group": "Fm-3m", "property": "relaxed structure and ground state", "method": {"name": "BLYP", "program": "dft", "in_general": "The crystal is relaxed with density functional theory in a plane-wave PAW code, using BLYP, a GGA functional, with spin. DFT starts from a learned potential's guess (PET-MAD or PET-OMat) where that lies near the starting structure, and from the starting structure too where the guess goes far. A few collinear magnetic orders are tried wherever a moment survives, and the relaxation keeps the starting symmetry unless such an order lowers it. All this is at 0 K, for perfectly ordered crystals, without zero-point energy, spin–orbit coupling, a Hubbard U or long-range dispersion forces."}, "structure": {"cell": {"a": 6.016}, "sites": [["Cu", "8c", 0.25, 0.25, 0.25], ["Mn", "4a", 0, 0, 0], ["Al", "4b", 0.5, 0.5, 0.5]], "relaxed_in": "BLYP", "starting_structure": "a measured one from the Crystallography Open Database", "before_relaxation": {"space_group": "Fm-3m", "cell": {"a": 5.95}, "sites": [["Cu", "8c", 0.25, 0.25, 0.25], ["Mn", "4a", 0, 0, 0], ["Al", "4b", 0.5, 0.5, 0.5]]}}, "values": {"volume_Å3_per_atom": 13.61, "density_g_per_cm3": 6.38, "formation_energy_eV_per_atom": -0.117, "band_gap_eV": 0.0, "magnetic_order": "ferromagnetic", "net_spin_moment_μB_per_formula_unit": 3.48, "largest_atomic_spin_moment_μB": 3.39}, "measured": ["Measured at an unlisted temperature: a = 5.950 Å (Wyckoff, The Structure of Crystals, second edition, 1931; COD 5910083). Cells that old were often given in kX units, and so may be 0.2% too short. The relaxed volume is 3.4% larger."], "notes_on_the_results": {"notes": ["Relaxed Cu₂MnAl: space group Fm-3m, 4 atoms in the primitive cell, 13.61 Å³ per atom, 6.38 g/cm³", "Neighbours: Cu has 4 Al at 2.61 Å, 4 Mn at 2.61 Å and 6 Cu at 3.01 Å. Mn has 8 Cu at 2.61 Å and 6 Al at 3.01 Å. Al has 8 Cu at 2.61 Å and 6 Mn at 3.01 Å.", "Formation energy: −0.117 eV per atom, from fcc Cu (space group Fm-3m), α-Mn (space group I-43m, taken as ferrimagnetic, unlike the real metal) and fcc Al (space group Fm-3m).", "Magnetism: ferromagnetic, with a net moment of 3.48 μB per formula unit (μ₀M = 0.746 T). The moments within atomic spheres, whose radii are about 0.4 of each atom's shortest bond and so grow with it, are Cu 0.04, Mn 3.39, Al −0.06 μB.", "This is the lowest state found from five collinear starts. On the structure relaxed from parallel spins, rougher runs with fewer k-points give the states these energies in meV per Mn, by the share of Mn–Mn pairs that are opposed: parallel, 0; 1/3 at 4.25 Å and 1/3 at 6.02 Å, +53; 2/3 at 4.25 Å and none at 6.02 Å, +120; half at 4.25 Å and all at 6.02 Å, +178. With each relaxed and with the full k-points, the best other state of short period lies 91 meV per Mn higher. An order that turns over less often, as with two layers up and two down, or unevenly, as with one spin in four, lies closer to parallel spins, at +45 meV per Mn with the full k-points, but isn't counted as the best other state. The list leaves out further states, from +203 up.", "Band gap (BLYP): none, so it is a metal. The density of states at the Fermi level, averaged over about 0.1 eV, is 0.35 per eV per atom. Its spin polarisation is 2%, in favour of the minority spin."]}, "run_times": {"this_calculation": ["BLYP single point, 8 runs (spin-polarised): from 3 s (4 atoms, 8×8×8 k-mesh, light settings) to 32 s (16 atoms, 384 k-points) on 4 vCPUs (AMD EPYC), summing to 86 s.", "BLYP relaxation, 4 runs (spin-polarised): from 5 s (4 atoms, 9×9×9 k-mesh, 5 steps) to 11 s (8 atoms, 360 k-points, 6 steps) on 4 vCPUs (AMD EPYC), summing to 35 s.", "BLYP relaxation, 2 runs (16 atoms, spin-polarised): 18 s (243 k-points, 9 steps) and 43 s (384 k-points, 6 steps) on 16 vCPUs (AMD EPYC).", "BLYP single point with band energies (4 atoms, 16×16×16 k-mesh, bands at 145 k-points, spin-polarised): 6 s on 4 vCPUs (AMD EPYC).", "Together these used 25 vCPU-minutes."]}}